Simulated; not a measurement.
{"formula": "SrPdO2", "space_group": "Cmcm", "property": "orbital make-up of the electronic states", "method": {"name": "r²SCAN, with Löwdin's projections of the states", "program": "our DFT code", "known_error": "In our tests on 61 crystals, our DFT code and VASP agreed within 0.05 eV on a centre and 1 point on a share nine times in ten, but another choice of orbitals often changes a share by 10 to 60% of itself, and typically moves a centre by 0.1 eV, or by 0.3 for an early metal's d and 0.7 for a metal's p."}, "notes": ["Our DFT code projects the states on free atoms' orbitals, made orthogonal by Löwdin's method, and our own script averages over energy, so counts and shares are approximate.", "A shell's centre is the mean energy of the middle 80% of its filled states, over all its element's atoms, and its marks are the means around their 10% and 90% points. Its count includes its share of the bonds, so a formally empty shell has one too.", "What a shell has below the lowest energy that is counted, as in the 2s bands of N, O and F, is left out, so its count can be short.", "Energies are from the valence-band top, and states are counted down to −12 eV. A shell may have gaps between its marks, so its centre is a mean and needn't be a level. Weight in a distant band can pull a mark far out, and the centre too.", "The shares of the highest filled and the lowest empty state are means over any states that are degenerate with them. Those within 0.3 eV can differ, since a flatter band nearby can outweigh that state.", "The rest of the states lies in shells that aren't named, such as most elements' outer s, or in no orbital, as between the atoms. Most metals' empty p shells aren't projected on, so their neighbours' counts and shares take in part of that weight.", "The empty d shell of Sr is projected on for the shares, and not for the counts.", "The d shell of Sr is wide enough to take in part of the neighbours' states, so its weight in the filled states can be too high."], "caution": "The crystal's structure or ground state is in some doubt; see the notes after the results.", "values": {"filled_shells": {"Pd 4d": {"electrons_per_atom": 8.6, "centre_eV": -3.28, "lower_mark_eV": -6.0, "upper_mark_eV": -1.2}, "O 2p": {"electrons_per_atom": 5.1, "centre_eV": -3.93, "lower_mark_eV": -6.0, "upper_mark_eV": -1.5}}, "shares_within_0.3_eV_of_the_valence_band_top_percent": {"Pd 4d": 75, "O 2p": 19, "Sr 4d": 3, "the rest": 3}, "shares_within_0.3_eV_of_the_conduction_band_bottom_percent": {"Pd 4d": 47, "O 2p": 36, "Sr 4d": 8, "the rest": 9}, "shares_of_the_highest_filled_state_percent": {"Pd 4d": 76, "O 2p": 18, "Sr 4d": 4, "the rest": 2}, "shares_of_the_lowest_empty_state_percent": {"Pd 4d": 47, "O 2p": 31, "Sr 4d": 10, "the rest": 12}}, "structure": {"cell": {"a": 5.69, "b": 8.402, "c": 5.293}, "sites": [["Sr", "4c", 0, 0.3491, 0.25], ["Pd", "4a", 0, 0, 0], ["O", "8g", 0.2378, 0.0911, 0.25]], "relaxed_in": "r²SCAN", "starting_structure": "a calculated one from the Alexandria database"}, "ground_state": {"method": "r²SCAN", "program": "our DFT code", "energy_above_hull_meV_per_atom": 119, "magnetic_order": "none"}, "notes_on_the_results": {"notes": ["The remaining notes are on the crystal's structure and ground state.", "In our tests on compounds of Rh, Ir, Pd, Pt or Au with oxygen or a halogen, so narrow a gap in r²SCAN was typically 45 to 65% narrower than HSE06's, which may itself be too wide."]}, "run_times": {"this_property": ["Our DFT code, r²SCAN single point with density of states, 2 runs (8 atoms, 180 k-points, 1,584-point k-mesh for the density of states): 9 to 10 s each on 16 vCPUs (AMD EPYC).", "Of these, the runs added for the analysis of the shells (methods run: r²SCAN) used 2.7 vCPU-minutes.", "Of these, the runs added for the analysis of the band edges (methods run: r²SCAN) used 2.4 vCPU-minutes.", "A calculation may also rest on runs that weren't added for it."]}}